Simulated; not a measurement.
{"formula": "SrMoO4", "space_group": "I4_1/a", "property": "sound speeds, the Debye temperature, and rough estimates of the thermal conductivity", "method": {"name": "Christoffel's equation for sound, starting from the crystal as relaxed in r²SCAN+rVV10", "program": "dft", "run_in": "r²SCAN+rVV10", "by_quantity": ["Debye temperature, longitudinal speed of sound, transverse speed of sound: r²SCAN+rVV10, from the elastic constants"], "in_general": "The elastic constants, from strained cells in the ground state's own method, give the speeds and the Debye temperature. Cahill's model gives the conductivity of a glass, and Slack's formula a rough one for the crystal, with no scattering calculated and the anharmonicity guessed from Poisson's ratio. In our test on 51 measured crystals, with r²SCAN's elastic constants, Slack's was typically off by a factor of 2.6, either way. The ground state's own program gives the stresses. Our own scripts fit the elastic constants to them, and apply the published formulas."}, "values": {"longitudinal_sound_speed_of_a_polycrystal_in_km/s": 5.17, "shear_sound_speed_of_a_polycrystal_in_km/s": 2.8, "Debye_mean_of_the_sound_speeds_in_km/s": 3.1, "highest_sound_speed_in_any_direction_in_km/s": 5.74, "lowest_sound_speed_in_any_direction_in_km/s": 2.19, "acoustic_impedance_of_a_polycrystal_in_MRayl": 24.7, "Debye_temperature_from_the_elastic_constants_in_K": 380, "least_lattice_thermal_conductivity_at_300_K_by_Cahill's_model_in_W/(m_K)": 0.91, "lattice_thermal_conductivity_at_300_K_by_Slack's_formula_in_W/(m_K)": 3.6}, "structure": {"origin_choice": 2, "cell": {"a": 5.385, "c": 11.894}, "sites": [["Sr", "4a", 0, 0.25, 0.125], ["Mo", "4b", 0, 0.25, 0.625], ["O", "16f", 0.1404, 0.0138, 0.7072]], "relaxed_in": "r²SCAN+rVV10", "starting_structure": "a measured one from the Crystallography Open Database"}, "notes_on_the_results": {"notes": ["Sound, from the elastic constants by the DFT code's r²SCAN+rVV10: in a polycrystal 5.17 km/s lengthwise and 2.80 in shear, from a bulk modulus of 77.9 GPa, a shear modulus of 37.3 GPa and a density of 4.77 g/cm³. Its acoustic impedance is 24.7 MRayl.", "The three waves' speeds in km/s are 5.28, 3.14 and 2.82 along a; 4.88, 2.82 and 2.82 along c. Over all directions they range from 2.19 to 5.74.", "Debye temperature: 380 K, from a mean speed of 3.10 km/s, which is over the single crystal's directions and weights the slowest waves most.", "Cahill's model gives 0.91 W/(m K) at 300 K for the conductivity that its lattice would have as a glass, which is roughly the least that it could have.", "Slack's formula gives 3.6 W/(m K) at 300 K, for 12 atoms in the primitive cell and a Grüneisen parameter of 1.73, which is only guessed from Poisson's ratio, 0.29. No scattering of phonons was calculated."]}, "run_times": {"this_calculation": ["r²SCAN+rVV10 relaxation in a fixed cell for the elastic constants, 5 runs (12 atoms, 128 k-points): from 11 s (1 step) to 62 s (6 steps) on 16 vCPUs (Intel Xeon), summing to 2.9 min."]}}